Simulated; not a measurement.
{"formula": "Sr2Au4Ga3Bi", "space_group": "P-4m2", "property": "plasma frequency and Fermi velocity", "method": {"name": "r²SCAN", "program": "The DFT code and BoltzTraP2 26.3.1", "known_error": "In our tests on 28 metals, its plasma frequencies missed the measured ones by 13% in the median and were mostly too high, most of all in the magnets Fe and FeSn, at 1.7 and 2.6 times the measured."}, "notes": ["BoltzTraP2 interpolated the bands from 594 irreducible k-points. The sums over the Fermi surface are at 300 K, without spin–orbit coupling. The plasma frequency is Drude's, unscreened. All electrons are taken to have one mean free path λ, which isn't calculated. Correlations that make electrons heavier are left out."], "structure": {"cell": {"a": 4.57, "c": 11.044}, "sites": [["Sr", "2g", 0, 0.5, 0.2362], ["Au", "1a", 0, 0, 0], ["Au", "1b", 0.5, 0.5, 0], ["Au", "2g", 0, 0.5, 0.6587], ["Ga", "1c", 0.5, 0.5, 0.5], ["Ga", "2g", 0, 0.5, 0.8861], ["Bi", "1d", 0, 0, 0.5]], "relaxed_in": "r²SCAN", "starting_structure": "a calculated one from the Alexandria database"}, "values": {"plasma_frequency_eV": 4.81, "rms_fermi_velocity_1e5_m_per_s": 6.66, "resistivity_times_mean_free_path_1e-16_ohm_m2": 15.1, "lowest_plasma_frequency_eV": 3.45, "highest_plasma_frequency_eV": 5.36, "resistivity_times_mean_free_path_along_best_axis_1e-16_ohm_m2": 11.9, "resistivity_times_mean_free_path_along_worst_axis_1e-16_ohm_m2": 31.8}, "ground_state": {"method": "r²SCAN", "program": "dft", "energy_above_hull_meV_per_atom": 46, "magnetic_order": "none"}, "notes_on_the_results": {"notes": ["The plasma frequency is 5.36 eV in the ab plane and 3.45 along c, with a root mean square of 4.81. On their own k-mesh, these sums have 0.46 states per eV and atom at the Fermi level.", "The resistivity times λ is 11.9 × 10⁻¹⁶ Ω m² in the ab plane and 31.8 along c, with a harmonic mean of 15.1."]}, "run_times": {"this_property": ["r²SCAN single point with band energies (10 atoms, 196 k-points, bands at 40 k-points): 27 s on 4 vCPUs (AMD EPYC).", "r²SCAN single point with band energies, 6 runs (10 atoms, 196 k-points): from 16 s (bands at 98 k-points) to 39 s (bands at 320 k-points) on 16 vCPUs (AMD EPYC), summing to 2.9 min.", "BoltzTraP2, band interpolation and Boltzmann transport, 4 runs (10 atoms, 6 bands): from 7 s (40 irreducible k-points) to 9 s (98 irreducible k-points) on 4 vCPUs, summing to 31 s.", "Together these used 50 vCPU-minutes."]}}